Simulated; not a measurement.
{"formula": "Ca2Mg3Ga", "space_group": "R-3m", "property": "plasma frequency and Fermi velocity", "method": {"name": "r²SCAN", "program": "The DFT code and BoltzTraP2 26.3.1", "known_error": "In our tests on 28 metals, its plasma frequencies missed the measured ones by 13% in the median and were mostly too high, most of all in the magnets Fe and FeSn, at 1.7 and 2.6 times the measured."}, "notes": ["BoltzTraP2 interpolated the bands from 1024 irreducible k-points. The sums over the Fermi surface are at 300 K, without spin–orbit coupling. The plasma frequency is Drude's, unscreened. All electrons are taken to have one mean free path λ, which isn't calculated. Correlations that make electrons heavier are left out."], "structure": {"cell": {"a": 6.01, "c": 14.796}, "sites": [["Ca", "6c", 0, 0, 0.3727], ["Mg", "9d", 0.5, 0, 0.5], ["Ga", "3a", 0, 0, 0]], "relaxed_in": "r²SCAN", "starting_structure": "a calculated one from the Alexandria database"}, "values": {"plasma_frequency_eV": 4.82, "rms_fermi_velocity_1e5_m_per_s": 6.09, "resistivity_times_mean_free_path_1e-16_ohm_m2": 14.1, "lowest_plasma_frequency_eV": 4.45, "highest_plasma_frequency_eV": 5.47, "resistivity_times_mean_free_path_along_best_axis_1e-16_ohm_m2": 11.8, "resistivity_times_mean_free_path_along_worst_axis_1e-16_ohm_m2": 15.5}, "ground_state": {"method": "r²SCAN", "program": "dft", "energy_above_hull_meV_per_atom": 45, "magnetic_order": "none"}, "notes_on_the_results": {"notes": ["The plasma frequency is 4.45 eV in the ab plane and 5.47 along c, with a root mean square of 4.82. On their own k-mesh, these sums have 0.62 states per eV and atom at the Fermi level.", "The resistivity times λ is 15.5 × 10⁻¹⁶ Ω m² in the ab plane and 11.8 along c, with a harmonic mean of 14.1."]}, "run_times": {"this_property": ["r²SCAN single point with band energies, 2 runs (6 atoms, 7×7×7 k-mesh): 14 s (bands at 65 k-points) and 14 s (bands at 146 k-points) on 4 vCPUs (AMD EPYC).", "r²SCAN single point with band energies, 5 runs (6 atoms, 7×7×7 k-mesh): from 7 s (bands at 344 k-points) to 10 s (bands at 1,024 k-points) on 16 vCPUs (AMD EPYC), summing to 45 s.", "BoltzTraP2, band interpolation and Boltzmann transport, 4 runs (6 atoms, 6 bands): from 7 s (65 irreducible k-points) to 14 s (1,024 irreducible k-points) on 4 vCPUs (AMD EPYC), summing to 36 s.", "Together these used 16 vCPU-minutes."]}}